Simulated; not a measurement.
{"reaction": "Mg(acac)2(AsH3) → Mg(acac)2 + AsH3", "what": "Loss of AsH3 from bis(acetylacetonato)(arsine)magnesium as a neutral molecule, in the gas", "ligands": {"acac": "acetylacetonato", "AsH3": "arsine"}, "about": "Each species is calculated as one uncharged molecule in vacuum, in its lowest form found, whatever its form in a real solid, liquid or vapour. Molecules are chosen to fill series, and some have never been made.", "series": ["Loss of L from Mg(acac)2L as a neutral molecule, in the gas"], "method": {"program": "The DFT code, in Gaussian basis sets, with all electrons and scalar relativity (X2C).", "structures": "Shapes, conformers and spins were searched with the learned potential OrbMol-v2. The lowest few of each spin were then relaxed in PBE0-D3(BJ), which also gave the harmonic vibrations. That used x2c-TZVPPall on C and H, and the energies' basis on other atoms.", "energies": "Single points on those structures, each with a search for lower electronic states, in x2c-TZVPPall (quadruple zeta from K on) with added diffuse functions, and with no counterpoise correction. Open shells are unrestricted, and so is a singlet where that lowers it. Each species has the spin that is lowest in ωB97M-V, which is the main method. ωB97M(2) is a double hybrid.", "CCSD(T)": "On restricted Hartree–Fock orbitals, in x2c-TZVPPall, plus MP2's change on going to x2c-QZVPPall with added diffuse functions. Hf to Hg instead have cc-pwCVTZ-PP and cc-pwCVQZ-PP, with core potentials. The valence is correlated, with any shells just under it, and the rest is frozen. It isn't extrapolated to a complete basis.", "thermal_terms": "An ideal gas at 1 bar, of rigid rotors with PBE0-D3(BJ)'s unscaled harmonic vibrations. The entropy of modes under about 100 cm⁻¹ is damped by Grimme's formula. Only one conformer counts, so entropies and free energies of floppy molecules are rough. All the methods share these terms, and the spin–orbit shift.", "charges_and_bond_orders": "Intrinsic charges and spin populations come from the DFT code's own form of intrinsic atomic orbitals, and bond orders are Wiberg–Mayer indices in similar orbitals.", "spin_orbit_coupling": "Only degenerate radicals' first-order lowering is counted, from their PBE0 orbitals, or for a free atom from the DFT code's built-in PBE atom."}, "check_against_measurements": "This reaction counts as unchecked, as the check had too few cases like it. On 25 measured binding enthalpies of neutral ligands (mostly CO on transition metals, and amines and ethers on group 13), ωB97M-V is off by a mean of 13 kJ/mol (12%), and misses the marks that were set beforehand.", "check_of_the_search": "Of 139 random reactions that were searched again, with 2.5 times the effort and other random starts, 0 of 263 species and 2 of 32 saddles came out over 4 kJ/mol lower. The largest fall in a barrier was 41 kJ/mol (13%). The reaction enthalpies moved by a mean of 0.1 kJ/mol (0.04%). That leaves out 1 whose repeat hadn't ended.", "products_less_reactants": {"enthalpy_at_298_K_kJ_per_mol": {"ωB97M-V": 11.8, "PBE0-D3(BJ)": 12.5, "r²SCAN-D4": 10.3, "ωB97M(2)": 10.8, "CCSD(T)": 12.3}, "agreement": "The 5 values agree on its sign. They span 2 kJ/mol, or 19% of ωB97M-V's.", "its_parts_kJ_per_mol": {"ωB97M-V electronic energy": 16.9, "spin–orbit shift": 0.0, "PBE0-D3(BJ) zero-point energy": -2.8, "heating to 298 K": -2.3}, "PBE0-D3(BJ)_entropy_at_298_K_J_per_mol_K": 109, "ωB97M-V_Gibbs_energy_at_1_bar_kJ_per_mol": {"298 K": -21, "500 K": -46, "700 K": -70}, "D3(BJ)_dispersion's_part_of_PBE0's_value_kJ_per_mol": 15.7}, "the_broken_bond_in_PBE0-D3(BJ)": {"ligand": "AsH3", "binds": "not bonded to the centre", "distances_Å": {"Mg–As": 3.837}, "bond_order": 0.0, "ligand's_intrinsic_charge_e": -0.01, "ligand's_Bader_charge_e": 0.0, "electronic_energy_to_part_the_unrelaxed_fragments_kJ_per_mol": 19, "their_relaxation_afterwards_kJ_per_mol": {"the rest": -1, "the ligand": 0}}, "ceilings_on_the_rate": {"method": "A rough ceiling, as no path was searched: the equilibrium constant, times the rate at which the two products would rejoin if every collision of hard spheres 5 Å across did so, and at most kT/h. A barrier to rejoining, a change of spin or the need to line up makes the real rate lower, perhaps by powers of ten. It's the forward rate alone, in the high-pressure limit, so a small molecule at a reactor's pressure can be far slower, and a surface far faster. The rates aren't checked against measurements, and an error of 10 kJ/mol changes one 8-fold at 300 °C. The methods share their entropies, whose error can be tenfold too, and isn't in the spread.", "200 °C": "In every method it's at the cap that kT/h sets, 10^13.0 per s, so the energies don't limit it.", "300 °C": "In every method it's at the cap that kT/h sets, 10^13.1 per s, so the energies don't limit it.", "400 °C": "In every method it's at the cap that kT/h sets, 10^13.1 per s, so the energies don't limit it."}, "species": [{"species": "Mg(acac)2(AsH3)", "name": "bis(acetylacetonato)(arsine)magnesium", "formula": "C10H17AsMgO4", "spin": "singlet", "starts_relaxed": {"by the learned potential": 48, "by DFT, until clearly higher": 3}, "in_PBE0-D3(BJ)": {"bonds_to_the_centre": [{"ligand": "acac", "count": 2, "binds": "by 2 of its 2 possible donor atoms", "distances_Å": {"Mg–O": [1.94, 1.943]}, "sum_of_those_bonds'_orders": 0.32, "ligand's_intrinsic_charge_e": -0.83}, {"ligand": "AsH3", "count": 1, "binds": "not bonded to the centre", "distances_Å": {"Mg–As": 3.837}, "bond_order": 0.0, "ligand's_intrinsic_charge_e": -0.01}], "angles_degrees": {"O–Mg–O": [93, 116, 117, 120, 121]}, "centre's_charge_e": {"intrinsic": 1.66, "Bader": 1.77}, "dipole_moment_D": 0.35, "highest_filled_level_eV": -6.66, "orbital_gap_eV": 5.36, "zero_point_energy_kJ_per_mol": 654.5, "entropy_at_298_K_J_per_mol_K": 662, "strongest_harmonic_infrared_bands_[cm⁻¹,km/mol]": [[1451, 450], [1474, 148], [1518, 633], [1573, 843], [1650, 1103]], "atoms_Å": "Mg 0.000 0.000 0.000; C -0.743 3.171 -2.683; C 0.020 2.221 -1.811; O -0.641 1.254 -1.335; C 1.381 2.460 -1.571; C 2.209 1.660 -0.773; C 3.654 2.028 -0.625; O 1.832 0.631 -0.139; H -0.108 3.929 -3.138; H -1.507 3.660 -2.074; H -1.263 2.608 -3.459; H 1.829 3.318 -2.051; H 4.270 1.174 -0.914; H 3.932 2.896 -1.219; H 3.861 2.228 0.429; C -1.891 -0.472 3.761; C -1.344 -0.825 2.410; O -0.798 0.121 1.771; C -1.465 -2.141 1.946; C -1.000 -2.601 0.706; C -1.199 -4.041 0.343; O -0.410 -1.889 -0.159; H -2.343 -1.321 4.269; H -1.084 -0.066 4.374; H -2.633 0.321 3.646; H -1.953 -2.856 2.592; H -0.226 -4.494 0.143; H -1.710 -4.606 1.121; H -1.773 -4.097 -0.584; As -0.190 3.396 1.776; H 1.058 2.561 1.980; H -0.601 3.236 3.228; H 0.558 4.687 2.072"}}, {"species": "Mg(acac)2", "name": "bis(acetylacetonato)magnesium", "formula": "C10H14MgO4", "spin": "singlet", "starts_relaxed": {"by the learned potential": 32, "by DFT, until clearly higher": 1}, "in_PBE0-D3(BJ)": {"bonds_to_the_centre": [{"ligand": "acac", "count": 2, "binds": "by 2 of its 2 possible donor atoms", "distances_Å": {"Mg–O": [1.942, 1.942]}, "sum_of_those_bonds'_orders": 0.32, "ligand's_intrinsic_charge_e": -0.83}], "angles_degrees": {"O–Mg–O": [93, 118]}, "centre's_charge_e": {"intrinsic": 1.66, "Bader": 1.77}, "dipole_moment_D": 0.0, "highest_filled_level_eV": -6.64, "orbital_gap_eV": 5.39, "zero_point_energy_kJ_per_mol": 594.4, "entropy_at_298_K_J_per_mol_K": 547, "strongest_harmonic_infrared_bands_[cm⁻¹,km/mol]": [[547, 156], [1452, 447], [1520, 630], [1573, 917], [1651, 1184]], "atoms_Å": "Mg 0.000 0.000 0.000; C -1.917 2.433 2.884; C -1.479 1.197 2.156; O -0.734 1.383 1.150; C -1.909 -0.053 2.619; C -1.576 -1.283 2.035; C -2.111 -2.546 2.641; O -0.843 -1.427 1.013; H -2.450 3.083 2.188; H -1.032 2.980 3.217; H -2.553 2.216 3.739; H -2.544 -0.071 3.492; H -1.272 -3.189 2.917; H -2.732 -2.364 3.515; H -2.689 -3.083 1.887; C 4.027 -0.095 -1.298; C 2.530 -0.033 -1.365; O 1.925 -0.063 -0.254; C 1.909 0.052 -2.618; C 0.524 0.116 -2.825; C 0.000 0.206 -4.227; O -0.348 0.107 -1.908; H 4.389 0.743 -0.698; H 4.321 -1.009 -0.778; H 4.495 -0.068 -2.280; H 2.545 0.069 -3.491; H -0.595 1.116 -4.325; H 0.792 0.207 -4.973; H -0.672 -0.635 -4.408"}}, {"species": "AsH3", "name": "arsine", "formula": "H3As", "smiles": "[AsH3]", "spin": "singlet"}], "notes_on_the_results": {"remarks": ["In the lowest form found, AsH3 is only loosely held, over 1.3 times the sum of the covalent radii from the centre."]}, "run_times": ["search over shapes, conformers and spins, with the learned potential OrbMol-v2, 3 runs (4 to 33 atoms): 18 to 582 s each on 4 vCPUs (AMD EPYC).", "PBE0-D3(BJ) relaxations and vibrations, in the DFT code, 2 runs (29 to 33 atoms): 224 to 877 s each on 16 vCPUs (AMD EPYC).", "single points in four functionals, with PBE0's charges and bond orders, in the DFT code, 2 runs (29 to 33 atoms): 150 to 300 s each on 16 vCPUs (AMD EPYC).", "PBE0-D3(BJ) relaxations and vibrations, in the DFT code (4 atoms): 25 s on 4 vCPUs (AMD EPYC).", "single points in four functionals, with PBE0's charges and bond orders, in the DFT code (4 atoms): 11 s on 4 vCPUs (AMD EPYC).", "CCSD(T) in a triple-zeta basis, and MP2 in a quadruple-zeta one, in the DFT code, 2 runs (29 to 33 atoms): 49 to 82 s each on one H200.", "CCSD(T) in a triple-zeta basis, and MP2 in a quadruple-zeta one, in the DFT code (4 atoms): 5 s on 4 vCPUs (AMD EPYC).", "PBE0-D3(BJ) single points of the two unrelaxed fragments, in the DFT code (29 atoms): 31 s on 8 vCPUs (AMD EPYC)."]}